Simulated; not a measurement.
{"step": "Mo(EtCp)* → Mo* + (EtCp)*", "abbreviations": {"EtCp": "ethylcyclopentadienyl, C7H9"}, "face": "Mo(110)", "about": "Part of a network of reactions for the thermal atomic layer deposition of Mo on itself. The slab was cut from the crystal at rev-vdW-DF2's lattice (a = 3.149 Å), and is 6.7 Å thick, with its lowest 50% of atoms held. In rev-vdW-DF2's tests of this slab with Cl, CO and an adatom, a finer k-mesh than the energies' moved an energy of adsorption by up to 0.03 eV (1.5%), a wider cell (where the site was the same) by 0.02 eV (0.8%), and more held layers by 0.02 eV (0.9%), where the percentages are of those energies' mean size. ", "method": "Plane-wave PAW DFT in our DFT code. rev-vdW-DF2 made the structures and vibrations, from starts that learned potentials proposed, and r²SCAN+rVV10, optB88-vdW and RPBE are single points on those structures. optB88-vdW is close kin to rev-vdW-DF2, so their agreement shows little, and RPBE has no dispersion, so it binds large fragments too weakly. A star marks what is adsorbed. Each fragment is alone in its cell on a clean face, where a film that grows is crowded and rough. Energies are electronic, with no zero-point energy unless they say so. The slab is Mo64, with its lowest 32 atoms held, in a cell of 1.12 nm² by 25 Å, with a dipole correction. Its k-mesh is 2×2 shifted for structures and 3×3 for energies, which are extrapolated from a Gaussian smearing of 0.2 eV. Each energy had a search for lower electronic states. rev-vdW-DF2's also tested for a magnet, and the other methods have spin only where it found one. Wavenumbers are with the slab held still, so by the reduced mass the stretch of a bond to one of its atoms is too low, by up to about half where that atom is much the lighter. Reactants and products are each at their lowest found, and apart, from runs that aren't among those timed here. Atoms count as bonded within 1.22 times the sum of their covalent radii plus 0.1 Å, and hollows of different stacking aren't told apart.", "search": "The learned potential PET-MAD began 32 scans, and refined the lowest, which it also tried at 24 other places. Another learned potential climbed from 32 copies of the lowest tops. DFT tried 4 of the lowest paths, and a lower one may exist. Moves between sites and conformers are taken to be faster than the step. One calculator jumped between all these structures, which is the likely cause of any warning on its trajectory's energy.", "known_errors": ["Against 15 barriers of small molecules on Ru, Rh, Ir and NiAl, derived from measurements (three are those of functionals that match molecular beams, one of them RPBE), the mean absolute error was 0.41 eV (46% of the mean size) in rev-vdW-DF2, 0.50 (55%) in r²SCAN+rVV10, 0.35 (39%) in optB88-vdW and 0.16 (18%) in RPBE. On average rev-vdW-DF2 put the 7 from the gas 0.56 eV (77%) too low, the 5 splittings on the surface 0.29 eV (31%) too low and the 3 recombinations 0.28 eV (22%) too high. In rev-vdW-DF2, 29 differences between them of over 0.2 eV (0.87 on average) were 58% off, and 86% had the right sign. So rev-vdW-DF2 missed our pass mark (0.2 eV and 25%, with differences under 50% off and 85% right in sign). RPBE met it. Trends between faces are barely tested. No measured case had a halogen, a precursor or a large ligand, or was on Mo or a silicide.", "In all 26 whole reactions that were checked against tabulated enthalpies (of metal halides, carbonyls and RuO₄), all four methods put the way from the gaseous precursor to the film too far uphill, by a mean 1.6 to 1.9 eV a molecule (47% to 57% of the mean size). Their spread doesn't show this error, and how it's shared among the steps is unknown.", "A random 162 steps were searched again on PET-MAD alone, about three times as hard and from another seed. In rev-vdW-DF2 its top was over 0.1 eV lower (about 14% of a typical barrier) in 24, and that much higher in 11. Only 10 of the lower ones were converged saddles that lead to the products, and those were at most 0.5 eV lower.", "As a test of the program alone, VASP made r²SCAN+rVV10 single points on the same structures for 1099 steps of smaller fragments without spin. Its barriers differed from our DFT code's by a mean 0.004 eV (0.6% of their mean size), and by at most 0.03."], "outcome": "The top is a saddle that was converged on DFT's forces, with a negative curvature along its mode. DFT relaxations from its two sides gave the structures before and after it. Those could stop at 0.05 eV/Å, so either may be a shelf and no true minimum.", "top_above_the_reactants_eV": {"rev-vdW-DF2": 0.25, "r²SCAN+rVV10": 0.32, "optB88-vdW": 0.18, "RPBE": 0.04, "range": "0.28 eV, 142% of their mean size (0.14 eV without RPBE)"}, "reaction_energy_eV": {"rev-vdW-DF2": -0.02, "r²SCAN+rVV10": 0.02, "optB88-vdW": -0.08, "RPBE": -0.34, "range": "0.36 eV, 313% of their mean size (0.10 eV without RPBE)", "signs": "too near zero to tell"}, "rates": {"about": "By transition-state theory, at kT/h over the highest in free energy of the top and the two sides, with no tunnelling, diffusion or count of equivalent paths. Where two fragments meet, a constant is per site, and is to be multiplied by both coverages. The adsorbate's atoms vibrate harmonically on a rigid slab, with imaginary modes and those under 50 cm⁻¹ raised to that, which understates the entropy of what is loosely bound.", "°C": [200, 300, 400], "forward": {"rev-vdW-DF2_zero_point_change_to_the_top_eV": 0.04, "rev-vdW-DF2_prefactor_over_the_top_at_300_°C_per_s": "8.4e+12", "log10_rate_constant_per_s": {"rev-vdW-DF2": [9.8, 10.4, 10.8], "r²SCAN+rVV10": [9.1, 9.8, 10.3], "optB88-vdW": [10.6, 11.0, 11.3], "RPBE": [12.0, 12.2, 12.4], "range": [2.9, 2.4, 2.1], "range_without_RPBE": [1.5, 1.2, 1.0]}}, "backward": {"rev-vdW-DF2_zero_point_change_to_the_top_eV": -0.03, "rev-vdW-DF2_prefactor_over_the_top_at_300_°C_per_s": "2.0e+12", "log10_rate_constant_per_s": {"rev-vdW-DF2": [9.7, 10.2, 10.5], "r²SCAN+rVV10": [9.4, 9.9, 10.3], "optB88-vdW": [9.8, 10.2, 10.6], "RPBE": [8.5, 9.2, 9.7], "range": [1.3, 1.0, 0.9], "range_without_RPBE": [0.4, 0.3, 0.3]}}}, "in_rev-vdW-DF2": {"apart": {"Mo(EtCp)*": "Mo to 4 Mo; H to 1 Mo; C to 1 Mo (×3); C to 3 Mo; C to 2 Mo", "Mo*": "Mo to 4 Mo", "(EtCp)*": "C to 1 Mo; C to 2 Mo (×4)"}, "along_the_path": {"before": {"eV_against_the_top_on_the_structures_mesh": -0.19, "parting_Mo1–C12_Å": 2.54, "bonded": "Mo to 4 Mo; C to 1 Mo (×2); C to 2 Mo (×3)"}, "top": {"eV_against_the_top_on_the_structures_mesh": 0.0, "parting_Mo1–C12_Å": 3.28, "bonded": "Mo to 4 Mo; C to 2 Mo (×3); C to 1 Mo (×2)"}, "after": {"eV_against_the_top_on_the_structures_mesh": -0.12, "parting_Mo1–C12_Å": 3.7, "bonded": "Mo to 4 Mo; C to 2 Mo (×4); C to 1 Mo"}}, "at_the_top": {"bonds_to_the_slab_Å": {"Mo1–Mo(s)": [2.38, 2.39, 2.76, 2.84], "C9–Mo(s)": [2.44, 2.47], "C10–Mo(s)": [2.27], "C12–Mo(s)": [2.34], "C14–Mo(s)": [2.35, 2.54], "C16–Mo(s)": [2.33, 2.47]}, "own_bonds_Å": {"C2–C6": 1.53, "C6–C9": 1.52, "C9–C10": 1.46, "C10–C12": 1.45, "C12–C14": 1.46, "C9–C16": 1.5, "C14–C16": 1.51}, "bader_charge_e": -1.12, "bader_charges_e": {"Mo1": -0.12, "C2": 0.03, "C6": 0.05, "C9": -0.23, "C10": -0.2, "C12": -0.18, "C14": -0.25, "C16": -0.3}, "work_function_eV": {"clean": 4.84, "with_it": 3.84}, "d_band_centre_of_the_bonded_atoms_when_clean_eV": -0.21, "largest_move_of_a_slab_atom_Å": 0.23, "wavenumbers_cm-1": "71i 54 78 87 133 138 148 189 205 236 270 316 347 393 514 567 612 649 710 747 760 785 830 887 896 924 950 990 1018 1026 1103 1161 1202 1230 1266 1277 1290 1325 1350 1393 1440 1446 2830 2889 2943 2964 3008 3013 3014 3055 3077", "structure_Å": "Mo1 0.00 0.00 1.82; C2 -4.85 4.63 4.44; H3 -3.84 4.47 4.86; H4 -5.32 5.46 4.98; H5 -5.44 3.72 4.62; C6 -4.77 4.94 2.94; H7 -5.79 5.14 2.55; H8 -4.21 5.88 2.77; C9 -4.10 3.83 2.15; C10 -2.66 3.62 2.32; H11 -2.03 4.36 2.82; C12 -2.37 2.19 2.35; H13 -1.58 1.82 3.01; C14 -3.62 1.46 2.13; H15 -3.79 0.51 2.64; C16 -4.73 2.47 2.04; H17 -5.63 2.26 2.64; Mo(s) -0.99 -1.23 0.04; Mo(s) -1.95 1.31 0.22; Mo(s) 1.76 -1.25 0.10; Mo(s) 0.83 1.35 0.03; Mo(s) -5.49 3.86 0.15; Mo(s) -2.77 3.95 0.07; Mo(s) -4.61 1.35 0.01"}}, "notes_on_the_results": {"doubts": ["Mo(EtCp)* has a ring that lies on the slab, and holds its Mo by only one carbon, so it's well on the way to splitting."]}, "run_times": ["a search for a fragment's poses with the learned potential PET-MAD (81 atoms): 628 s on 16 vCPUs (Intel Xeon).", "a search for a step's saddles with the learned potential PET-MAD (81 atoms): 990 s on 16 vCPUs (Intel Xeon).", "rev-vdW-DF2 search for a saddle and its ends in our DFT code, with the learned potential PET-MAD choosing the steps, 2 runs (81 atoms): 442 to 1,086 s each on 16 vCPUs (AMD EPYC).", "rev-vdW-DF2 relaxation of a slab in our DFT code (64 atoms): 29 s on 16 vCPUs (AMD EPYC).", "rev-vdW-DF2 single point on a slab in our DFT code, with a search for lower electronic states, 3 runs (64 to 81 atoms): 20 to 290 s each on 16 vCPUs (AMD EPYC).", "r²SCAN+rVV10 single point on a slab in our DFT code, with a search for lower electronic states, 2 runs (64 to 81 atoms): 166 to 767 s each on 16 vCPUs (AMD EPYC, Intel Xeon).", "optB88-vdW single point on a slab in our DFT code, with a search for lower electronic states, 2 runs (64 to 81 atoms): 41 to 126 s each on 16 vCPUs (AMD EPYC, Intel Xeon).", "RPBE single point on a slab in our DFT code, with a search for lower electronic states, 2 runs (64 to 81 atoms): 45 to 49 s each on 16 vCPUs (AMD EPYC).", "searches for saddles and their ends with a learned potential, and not DFT (81 atoms): 15 s on one shared H100.", "rev-vdW-DF2 force constants of an adsorbate by finite differences in our DFT code, 3 runs (81 atoms): 561 to 1,238 s each on 16 vCPUs (AMD EPYC)."]}